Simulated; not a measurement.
{"guest": "F", "face": "tetragonal MoSi₂(110)", "about": "F on the face and between the atoms under it. That bears on whether it gathers at the face of a growing film of MoSi2, or is buried in it. The face was cut from the crystal with a = 3.22, c = 7.87 Å, with Mo and Si outermost.", "coverage": "5 F atoms in the cell, or 9.3 on each nm². One goes under the face while the others stay on their sites.", "method": "Plane-wave PAW DFT in VASP 6.6.1, with its usual datasets at 450 eV. rev-vdW-DF2 made the structures, from the proposals of the learned potential PET-MAD. RPBE, BEEF-vdW and r²SCAN+rVV10 are single points on those, with all lengths scaled to each one's own lattice. The face is an ideal one, in a small cell with no other defect, and energies are electronic unless they say otherwise. The slab is Mo18Si36, 11.4 Å thick with its lowest 18 atoms held, in a cell of 0.54 nm² by 24.9 Å. Its k-mesh is 3×3 for structures and 5×5 for energies, which are extrapolated from a Gaussian smearing of 0.2 eV, and have a dipole correction. The slab's runs have no spin, and each state was tested for a magnet from one start in rev-vdW-DF2. Against rev-vdW-DF2's, lengths are +0.5% in RPBE, +0.0% in BEEF-vdW, -0.5% in r²SCAN+rVV10. A depth is measured from the surface that a ball of radius 4 Å traces as it rolls over the film's nuclei. An atom is on the face where that is negative, shallow down to 2.15 Å, and deep from there to 4.3 Å.", "search": "PET-MAD relaxed 64 layers on the lone atom's sites, and DFT 4 of them. The layer is the lowest whose atoms all stay apart and on the face. The atom that goes under is PET-MAD's most weakly bound, among those whose removal moves no other by over 0.9 Å, if there are any. PET-MAD relaxed 480 starts of that atom, on the face and under it, and found 48 minima that leave the other atoms on their sites. DFT relaxed the lowest few of each zone, and also started in up to three shallow holes where PET-MAD has no minimum. A zone's state is the lowest that ended there. Any structure in which whole planes of the film had slid was set aside, even if lower, since these values are for the unfaulted film. PET-MAD then tried 96 bands between near minima, and 48 pushes of the atom. A top is the highest saddle that DFT converged on the lowest route that was found between two states, and was followed down on both sides. A route may begin at any site on the face whose depth is less than −0.8 Å, since moves along the face are taken to be easier. A lower state or route may exist, and a hop this near the face needn't have the bulk's barrier. Last, as a test, each buried state with a film atom over 0.6 Å off its clean site was shaken at random, by about 0.08 Å an atom, and relaxed again. One such shake can miss an unstable state.", "known_errors": ["Our check against measurements, mostly quoted ones, had only lone atoms in pure metals, with no halogen and only two on a lattice site. It added the interstitials' zero-point energies. For the deepest H's energy against the enthalpy of solution in the bulk, in 14 cases (H), rev-vdW-DF2 was off by a mean 0.11 eV (24% of their mean size), and by 21% in the changes between them, which met our mark. The first figure is 42% in RPBE, 52% in BEEF-vdW and 23% in r²SCAN+rVV10. For the face's state against the deepest, beside the enthalpy of segregation, in 15 cases (C, S, Si and H), rev-vdW-DF2 was off by a mean 0.29 eV (23% of their mean size), and by 56% in the changes between them, which missed our mark. The first figure is 25% in RPBE, 25% in BEEF-vdW and 30% in r²SCAN+rVV10. Those on a lattice site were off by 0.70 eV (50%) and 0.75 eV (79%), against measurements that we had marked beforehand as weak.", "For the barriers against measured ones, most of which are of diffusion in the bulk and were set beside the inner hop's, in 15 cases (C, H, N and O), rev-vdW-DF2 was off by a mean 0.24 eV (18% of their mean size), and by 34% in the changes between them, which missed our mark. The first figure is 17% in RPBE, 19% in BEEF-vdW and 19% in r²SCAN+rVV10.", "In random samples, the differences between a case's states and tops moved by a mean 0.01 eV (1% of their mean size) and at most 0.10 eV, in 174 cases, with two more k-points each way in rev-vdW-DF2. Lone atoms' formation energies then moved by a mean 0.01 eV (1% of their mean size) and at most 0.14 eV, in 171 cases. The Bader charges' grid wasn't tested.", "Our DFT code, a second code with its own datasets, differed on the energies between states and tops by a mean 0.02 eV (1% of their mean size) and at most 0.14 eV, in 122 cases, and in r²SCAN+rVV10 by a mean 0.02 eV (1% of their mean size) and at most 0.15 eV, in 122 cases. It didn't repeat the formation energies.", "On lattice sites, a larger slab moved those differences in rev-vdW-DF2 by a mean 0.11 eV (13% of their mean size) and at most 0.53 eV, in 18 cases, and the formation energies by a mean 0.09 eV (5% of their mean size) and at most 0.59 eV, in 20 cases.", "Between the atoms, a larger slab moved those differences in rev-vdW-DF2 by a mean 0.08 eV (4% of their mean size) and at most 0.37 eV, in 9 cases, and the formation energies by a mean 0.05 eV (4% of their mean size) and at most 0.20 eV, in 9 cases.", "With three times the starts, on the same potential, 1 of 119 states and 1 of 15 tops were new or over 0.05 eV lower."], "states": {"on the face": {"mean_formation_energy_eV": {"from": "HF less ½ H2, in the gas", "rev-vdW-DF2": -0.83, "RPBE": -0.54, "BEEF-vdW": -0.76, "r²SCAN+rVV10": -0.9, "range": "0.36 eV, 48% of their mean size", "signs": "agree"}, "in_rev-vdW-DF2": {"depth_Å": -1.7, "height_over_the_clean_face's_outermost_atoms_Å": 2.0, "nearest_neighbours_Å": {"Si": [1.7]}, "nearest_other_guest_Å": 2.45, "bader_charge_e": -0.81, "largest_move_of_a_film_atom_Å": 0.8, "strain_energy_of_the_film_without_its_guests_on_the_structures_mesh_eV": 1.37, "wavenumbers_cm-1": "124 217 512", "it_and_its_neighbours_Å": "F 0.00 0.00 2.00; Si 0.71 -0.88 0.72; F -3.22 0.53 1.51; F 2.17 -1.07 1.65; F -0.13 -3.29 2.00; F 0.88 3.70 2.15"}}, "shallow": "No minimum was found that leaves the other atoms on their sites. DFT's starts there ended 2 with one of the film's atoms moved by over 1.5 Å and 2 with a further guest on another site. The lowest structure at that depth, with a further guest on another site, lies +3.50 eV from the state on the face, in rev-vdW-DF2 on the structures' mesh.", "deep": {"energy_over_that_on_the_face_eV": {"rev-vdW-DF2": 4.55, "RPBE": 4.78, "BEEF-vdW": 4.78, "r²SCAN+rVV10": 4.88, "range": "0.33 eV, 7% of their mean size", "signs": "agree"}, "in_rev-vdW-DF2": {"depth_Å": 2.77, "height_over_the_clean_face's_outermost_atoms_Å": -2.85, "nearest_neighbours_Å": {"Si": [1.78], "Mo": [2.15, 2.15]}, "nearest_other_guest_Å": 5.01, "bader_charge_e": -0.93, "largest_move_of_a_film_atom_Å": 0.92, "strain_energy_of_the_film_without_its_guests_on_the_structures_mesh_eV": 2.89, "wavenumbers_cm-1": "311 398 449", "it_and_its_neighbours_Å": "F 0.00 0.00 -2.85; Si -0.41 -1.05 -1.47; Mo 1.05 1.73 -2.15; Mo -1.02 0.52 -4.67; F 0.07 2.11 1.69; F -2.82 0.58 1.68; F 3.08 -1.58 2.12; F 0.18 -1.72 2.50"}}}, "barriers": {"rates": "By transition-state theory for one atom, at kT/h over the highest in free energy of the top and the two states, with no tunnelling or count of equivalent paths. Only that atom vibrates, harmonically and as in rev-vdW-DF2, with modes under 50 cm⁻¹ raised to that. At a top it has the two modes across its own motion.", "°C": [200, 300, 400], "from the face to the deep state": {"route": "PET-MAD's route has 9 saddles, of which DFT tried the highest 1. DFT tried the tops of 3 routes.", "inward": {"no_single_barrier_or_rate": "On PET-MAD the route passes a minimum 1.3 eV under this state, at a depth of -1.4 Å, from which it has to climb 6.0 eV. If it is that deep, it would hold the atom, and the top's height wouldn't give the time that this way takes.", "top_over_this_state_eV": {"rev-vdW-DF2": 4.57, "RPBE": 4.76, "BEEF-vdW": 4.77, "r²SCAN+rVV10": 4.9, "range": "0.33 eV, 7% of their mean size"}}, "outward": {"no_single_barrier_or_rate": "On PET-MAD the route passes a minimum 3.0 eV under this state, at a depth of 1.6 Å, from which it has to climb 2.0 eV. If it is that deep, it would hold the atom, and the top's height wouldn't give the time that this way takes.", "top_over_this_state_eV": {"rev-vdW-DF2": 0.01, "RPBE": -0.02, "BEEF-vdW": -0.01, "r²SCAN+rVV10": 0.02, "range": "0.04 eV, of values near zero"}}, "top_in_rev-vdW-DF2": {"depth_Å": 2.77, "height_over_the_clean_face's_outermost_atoms_Å": -2.86, "nearest_neighbours_Å": {"Si": [1.79], "Mo": [2.15, 2.15]}, "nearest_other_guest_Å": 5.0, "bader_charge_e": -0.93, "largest_move_of_a_film_atom_Å": 0.9, "strain_energy_of_the_film_without_its_guests_on_the_structures_mesh_eV": 2.9, "wavenumbers_cm-1": "361 437", "it_and_its_neighbours_Å": "F 0.00 0.00 -2.86; Si -0.43 -1.06 -1.49; Mo 1.04 1.73 -2.13; Mo -1.04 0.51 -4.67; F 0.07 2.11 1.67; F -3.03 0.62 1.80; F 3.04 -1.62 2.12; F 0.16 -1.70 2.49"}, "minima_on_its_two_sides_in_rev-vdW-DF2": {"outer": {"is": "with a further guest on another site", "depth_Å": 2.74, "eV_against_the_top_on_the_structures_mesh": -0.19}, "inner": {"is": "deep", "depth_Å": 2.77, "eV_against_the_top_on_the_structures_mesh": -0.02}}}}, "doubts": ["Some of these results are doubtful; see the notes after them."], "notes_on_the_results": {"doubts": ["The state on the face isn't the lowest that was found. A structure with one of the film's atoms moved by over 1.5 Å lies 0.96 eV lower, in rev-vdW-DF2 on the structures' mesh, and such structures weren't sought for themselves.", "The deep state isn't the lowest that was found. A structure with one of the film's atoms moved by over 1.5 Å lies 0.78 eV lower, in rev-vdW-DF2 on the structures' mesh, and such structures weren't sought for themselves.", "The top before the deep state may be too high, as another route couldn't be settled in DFT. Its proposed saddle didn't converge.", "The top before the deep state is mainly a motion of other atoms than the one that goes in, so its prefactors are rough."]}, "run_times": ["rev-vdW-DF2 single points on a crystal at several volumes in VASP (3 atoms): 444 s on 16 vCPUs (AMD EPYC).", "RPBE single points on a crystal at several volumes in VASP (3 atoms): 72 s on 16 vCPUs (AMD EPYC).", "BEEF-vdW single points on a crystal at several volumes in VASP (3 atoms): 454 s on 16 vCPUs (AMD EPYC).", "r²SCAN+rVV10 single points on a crystal at several volumes in VASP (3 atoms): 568 s on 16 vCPUs (AMD EPYC).", "a search with the learned potential PET-MAD, 8 runs (54 to 59 atoms): 16 to 6,099 s each on 16 vCPUs (AMD EPYC, Intel Xeon).", "rev-vdW-DF2 relaxation of a slab in VASP, with the learned potential PET-MAD choosing the steps, 23 runs (54 to 59 atoms): 353 to 3,249 s each on 16 vCPUs (AMD EPYC, Intel Xeon).", "rev-vdW-DF2 single point on a slab in VASP, with Bader's charges by critic2, 7 runs (54 to 59 atoms): 416 to 735 s each on 16 vCPUs (AMD EPYC, Intel Xeon).", "RPBE, BEEF-vdW and r²SCAN+rVV10 single points on a slab in VASP, 4 runs (54 to 59 atoms): 1,523 to 2,420 s each on 16 vCPUs (AMD EPYC, Intel Xeon).", "rev-vdW-DF2 test for spin in VASP (54 atoms): 5,185 s on 16 vCPUs (AMD EPYC).", "rev-vdW-DF2 test for spin, force constants of a guest, and single point without it in VASP, 3 runs (59 atoms): 1,333 to 2,227 s each on 16 vCPUs (AMD EPYC).", "rev-vdW-DF2 search for a saddle in VASP, with the learned potential PET-MAD choosing the steps, 3 runs (59 atoms): 1,295 to 3,853 s each on 16 vCPUs (AMD EPYC, Intel Xeon).", "rev-vdW-DF2 relaxations from a saddle's two sides in VASP, with the learned potential PET-MAD choosing the steps (59 atoms): 4,087 s on 16 vCPUs (Intel Xeon).", "rev-vdW-DF2 band between two minima in VASP, with the learned potential PET-MAD choosing the steps (59 atoms): 9,319 s on 32 vCPUs (AMD EPYC).", "rev-vdW-DF2 relaxation of a molecule, and its single points in four functionals, in VASP, 2 runs (2 atoms): 132 to 278 s each on 16 vCPUs (AMD EPYC, Intel Xeon)."]}